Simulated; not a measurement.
{"formula": "Rb6ZnS4", "space_group": "P6_3mc", "property": "refractive index and optical absorption", "method": {"name": "r²SCAN+rVV10 by independent particles, moved to HSE06's gap, without excitons, local fields, phonons or spin–orbit coupling", "program": "dft", "known_error": "In our tests on 54 crystals with direct gaps over 1.2 eV, it missed the refractive index measured below the gap by 3% on average, while Abbe numbers were about a quarter too high, and absorption near the edge was often only half the measured."}, "notes": ["The onsets share the error of HSE06's gap. In our tests on 150 semiconductors to which it gave 1 to 4 eV, HSE06 missed the measured gap by 0.3 eV on average, and was up to about 1 eV too narrow in ionic ones.", "The remaining notes are on the crystal's structure and ground state.", "The gap in r²SCAN+rVV10 is typically 20 to 30% too narrow, by our tests."], "values": {"refractive_index_at_long_wavelengths": 1.9, "electronic_permittivity": 3.62, "refractive_index_at_589_nm": 1.99, "refractive_index_at_589_nm_by_polarisation": {"across c": 2.0, "along c": 1.99}, "birefringence_at_long_wavelengths": 0.004, "birefringence_at_589_nm": 0.007, "abbe_number": 10, "onset_of_direct_absorption_at_1_per_μm_eV": 2.82, "onset_above_band_gap_eV": 0.07, "onset_of_direct_absorption_at_10_per_μm_eV": 3.47, "direct_absorption_at_589_nm_per_μm": 0, "efficiency_of_an_ideal_solar_cell_0.5_μm_thick_by_direct_absorption_percent": 6.8}, "structure": {"cell": {"a": 10.103, "c": 7.899}, "sites": [["Rb", "6c", 0.1466, 0.8534, 0], ["Rb", "6c", 0.472, 0.528, 0.3168], ["Zn", "2b", "1/3", "2/3", 0.7036], ["S", "2b", "1/3", "2/3", 0.01], ["S", "6c", 0.2015, 0.7985, 0.6089]], "relaxed_in": "r²SCAN+rVV10", "starting_structure": "a guess, made by putting other elements into another crystal's structure, and relaxing or resizing it with learned potentials"}, "ground_state": {"method": "r²SCAN+rVV10", "program": "dft", "energy_above_hull_meV_per_atom": 0, "magnetic_order": "none"}, "notes_on_the_results": {"notes": ["Every transition is moved up by 0.70 eV, which makes the least direct gap 2.76 eV, as in HSE06. That is also its band gap, to within 0.02 eV.", "The transition across r²SCAN+rVV10's least direct gap, at Γ, is weak: its Kane energy 2|p|²/m is 0.89 eV, as a mean over polarisations (0.00 across c and 2.7 along c). That is summed over the 2 transitions within about 0.03 eV of the lowest. The first transition at that point whose mean Kane energy is 1 eV or more lies 0.11 eV higher.", "Some polarisation reaches 1 per μm at 2.77 eV, and at 2.87 eV all of them do, a spread of 0.11 eV. By axis, it is first reached at 2.87 eV across c and 2.77 eV along c.", "Up to 10 eV, the mean ε₂, smoothed by 0.1 eV, has peaks of 1.3 at 3.6 eV and 4.8 at 6.8 eV.", "Sunlight (AM1.5G) offers 3.5 mA/cm² above the band gap of 2.75 eV, of which a film 500 nm thick on a mirror, with no reflection at its front, absorbs 3.0. With only the radiative loss of a perfect absorber with that gap, a film's efficiency would be 6.8%."]}, "run_times": {"this_property": ["HSE06 single point with band energies (22 atoms, 3×3×3 k-mesh, bands at 5 k-points): 71 s on 32 vCPUs (Intel Xeon).", "r²SCAN+rVV10 single point with independent-particle optics (22 atoms, 36 k-points, 211 bands, k·p interpolation between the k-points): 3.7 min on 4 vCPUs (Intel Xeon).", "r²SCAN+rVV10 single point with independent-particle optics (22 atoms, 36 k-points, 1 k-point for the optics, 43 empty bands): 2.2 min on 4 vCPUs (Intel Xeon).", "Together these used 61 vCPU-minutes."]}}